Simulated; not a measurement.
{"material": "amorphous SiO₂/largely crystalline HfO₂ with an oxide layer of 75% Ga and 25% W", "family": "dipole layers between amorphous silica and largely crystalline hafnia", "design": {"dopant": "W", "codopant": "Ga", "share": 75}, "added_cations_1e14_per_cm2": {"Ga": 5.44, "W": 1.81}, "method": "Learned potentials made this structure. NEP89 quenched the two films, and PET-MAD relaxed them, and then, with every mass set to 25 u, melted the middle of the stack at 5000 K, held it at 3200 K for 4.5 ps, cooled it to 1400 K in 9 ps and then to 100 K, and relaxed it. r²SCAN at 500 eV (PAW, Γ point, dipole correction) then relaxed it for up to 12 steps, towards 0.12 eV/Å. Atoms tagged 0 stayed where the potentials put them, and those tagged 2 moved as one body. The undoped stacks' and crystalline oxides' values were calculated beforehand in the DFT code, with the same PAW files. A threshold shift is the vacuum step of a blank, which is the same stack with a layer of HfO₂, less this stack's.", "check_against_measurements": "This method missed its check: for six elements, differences between mean shifts were 0.32 V off, where 0.25 was allowed and predicting no change gives 0.44. That supports a large change's direction, and not its size. The other quantities are unchecked. No measured shift was compared for Ga. No measured shift was compared for W.", "limits": "There is no silicon channel, gate metal or fixed charge, and the layer was put at the interface by hand. The potentials have no explicit long-range electrostatics. PET-MAD's energies favour large dipoles more than r²SCAN's do, so it probably exaggerates differences between layers. The slab's free faces can set its gap. The melt's height is fixed by an assumed volume for each oxide, which the added thickness mostly repeats.", "note": "This is one small glass. Its step scatters from glass to glass by 0.6 to 1.2 V, depending on the layer, so only the mean of many is a prediction. A state's shares are as the DFT code divides it among the atoms, and another division would give other shares.", "zero_of_the_shifts": "The blank only adds HfO₂ to HfO₂, which should shift nothing, yet its vacuum step lies 0.26 ± 0.05 V from that of the stack with no layer, for an unknown cause. So the zero of these shifts is unsure by about that much, and those from the blank were mostly more negative than the measured ones.", "threshold_shift_of_all_cells_V": {"mean": 0.185, "standard_error": 0.071, "cells": 127, "mean_from_the_stack_with_no_layer": 0.453}, "r2SCAN": {"vacuum_step_hafnia_less_silica_eV": -0.877, "slab_gap_eV": 2.848, "highest_filled_state_shares": {"O": 0.95, "Si": 0.0, "Hf": 0.05, "Ga": 0.0, "W": 0.0}, "lowest_empty_state_shares": {"O": 0.38, "Si": 0.0, "Hf": 0.02, "Ga": 0.05, "W": 0.54}, "threshold_shift_V": -0.418, "largest_force_left_eV_per_angstrom": 0.119, "dopants": {"Ga": {"effective_coordination_number": 4.17, "oxygen_bond_angstrom": 1.854, "share_of_its_oxygens_on_Si": 0.23, "share_of_its_oxygens_on_Hf": 0.68}, "W": {"effective_coordination_number": 4.16, "oxygen_bond_angstrom": 1.811, "share_of_its_oxygens_on_Si": 0.11, "share_of_its_oxygens_on_Hf": 0.56}}, "Si_O_Si_bridges": 44, "oxygens_on_one_Si": 8, "O_O_bonds": 0}, "structure_from_the_learned_potentials": {"cell_angstrom": [10.5, 10.5, 29.0], "elements": "O O Si O O O O Si O O O Si O O O Si O Si Si O O O O O O O Si O Si Si O O O Si O O Si O Si O Si O O O O Si O O Si O Si O O O O Si O O Si O O Si Si O O Si Si O Si Si O O O O Hf O O O O O O O O O Hf Hf O Hf Hf O O Hf O Hf O O O Hf O Hf Hf O O O O O O Hf Hf O O O Hf Hf O O Hf O Hf O O Hf O O O Hf O O O O Hf Hf O Hf O O O Hf O O O O Hf Hf Ga Ga O O Ga W O O O Ga O O O O O O Ga O W O O O Ga", "tags": "10001001100001100100101100100110101011111001100111110011100001001111001122121112221222121112211211212121222122111212121122221221111222112111212111111111111111111111111", "positions_angstrom": [[6.33, 8.968, 9.899], [10.329, 9.98, 5.438], [3.38, 1.358, 6.141], [6.757, 5.049, 8.335], [0.885, 9.372, 9.843], [6.169, 8.656, 5.637], [4.841, 9.188, 7.82], [1.194, 6.495, 12.339], [4.493, 3.392, 12.892], [3.032, 5.545, 5.212], [8.821, 7.913, 5.514], [7.364, 7.682, 6.181], [7.902, 3.769, 6.366], [8.499, 7.43, 10.186], [3.442, 2.186, 10.655], [0.332, 0.782, 6.256], [10.494, 8.426, 7.546], [4.203, 2.046, 9.196], [10.331, 9.633, 8.635], [9.469, 2.91, 8.362], [9.014, 4.109, 10.625], [4.723, 3.605, 8.962], [5.919, 5.402, 10.836], [5.176, 0.762, 9.48], [10.488, 4.592, 6.658], [1.016, 7.548, 5.247], [10.192, 3.597, 9.641], [3.54, 8.05, 5.875], [9.413, 3.357, 6.801], [6.546, 5.589, 12.334], [8.34, 1.707, 11.971], [0.295, 0.471, 7.86], [0.566, 2.71, 10.687], [10.304, 8.426, 5.916], [1.716, 6.813, 13.828], [1.853, 0.997, 5.82], [2.114, 8.897, 10.802], [7.452, 6.903, 12.464], [3.526, 2.22, 12.289], [3.299, 4.722, 14.895], [0.906, 3.416, 12.119], [9.912, 2.078, 5.934], [6.963, 6.157, 5.877], [6.757, 3.056, 10.35], [0.73, 4.73, 9.112], [3.625, 4.202, 5.979], [1.872, 6.428, 7.378], [1.989, 9.636, 12.224], [7.735, 8.489, 9.224], [3.59, 9.174, 10.129], [6.039, 4.319, 9.606], [8.047, 9.709, 18.156], [3.558, 1.579, 7.748], [3.666, 2.724, 5.289], [7.015, 4.48, 17.668], [4.946, 9.654, 9.359], [4.051, 0.92, 13.044], [4.324, 0.111, 5.674], [2.386, 6.914, 5.894], [5.187, 4.408, 6.346], [7.48, 7.823, 7.78], [8.775, 7.584, 11.788], [4.714, 9.126, 6.218], [2.556, 3.998, 7.202], [1.928, 7.313, 11.14], [7.956, 3.152, 11.437], [4.683, 4.358, 14.181], [2.003, 2.484, 12.829], [6.7, 4.818, 6.723], [1.29, 4.928, 7.614], [7.52, 4.223, 12.676], [8.775, 9.745, 9.08], [6.349, 5.707, 23.723], [1.099, 8.461, 21.962], [1.963, 5.9, 15.654], [1.091, 5.734, 21.771], [9.782, 4.432, 20.247], [9.696, 1.605, 19.418], [6.31, 10.202, 13.091], [4.603, 8.463, 21.951], [4.602, 0.488, 21.766], [6.35, 0.457, 23.718], [7.865, 2.016, 17.81], [2.847, 5.709, 23.717], [9.852, 9.581, 22.26], [8.098, 1.744, 23.356], [9.865, 0.812, 16.551], [8.098, 6.993, 23.353], [1.054, 0.626, 19.658], [1.92, 4.882, 17.497], [1.643, 10.263, 17.785], [4.599, 1.746, 23.349], [4.598, 3.212, 21.96], [4.618, 0.342, 19.54], [6.401, 4.499, 20.153], [9.849, 8.146, 23.788], [5.134, 7.151, 19.319], [7.869, 0.726, 19.501], [6.347, 8.148, 23.775], [4.66, 5.324, 19.612], [4.599, 6.998, 23.344], [6.317, 9.749, 20.052], [6.347, 2.898, 23.784], [3.976, 1.576, 17.908], [1.095, 3.209, 21.96], [9.846, 5.704, 23.723], [8.105, 8.458, 21.962], [9.747, 8.246, 18.58], [9.844, 4.328, 22.253], [9.846, 2.896, 23.78], [8.079, 7.091, 18.863], [5.835, 1.283, 15.799], [8.148, 5.133, 19.298], [2.846, 4.329, 22.253], [10.069, 9.667, 20.008], [2.852, 8.148, 23.774], [3.135, 9.283, 16.73], [9.852, 0.456, 23.732], [9.85, 2.627, 17.614], [8.133, 0.113, 14.638], [2.847, 2.897, 23.78], [2.852, 9.58, 22.249], [8.105, 0.482, 21.775], [4.6, 5.733, 21.767], [0.601, 6.938, 19.043], [1.097, 1.744, 23.352], [2.854, 0.456, 23.717], [2.822, 4.69, 20.138], [2.05, 10.177, 15.153], [2.671, 7.473, 16.591], [5.895, 2.663, 17.464], [6.349, 4.329, 22.254], [8.096, 3.205, 21.96], [1.096, 6.995, 23.352], [1.36, 2.546, 16.439], [1.385, 2.565, 18.984], [8.097, 5.732, 21.771], [0.988, 5.066, 19.329], [6.074, 1.763, 19.395], [2.815, 10.165, 20.134], [1.095, 0.486, 21.771], [5.871, 6.936, 16.752], [6.356, 9.581, 22.249], [6.328, 8.207, 18.156], [8.76, 9.861, 16.249], [1.119, 0.784, 16.203], [5.678, 3.926, 15.426], [6.86, 9.122, 16.064], [6.559, 5.434, 16.152], [9.177, 4.41, 14.469], [4.739, 9.524, 17.919], [1.459, 4.92, 11.98], [7.925, 5.642, 14.906], [3.019, 10.076, 13.593], [0.066, 5.194, 15.184], [10.073, 3.519, 13.07], [4.392, 9.431, 14.924], [5.422, 5.659, 13.497], [9.68, 4.573, 17.928], [8.886, 3.136, 15.592], [8.135, 0.092, 12.749], [4.429, 4.035, 18.02], [6.102, 10.27, 14.89], [9.875, 8.473, 16.654], [8.966, 9.125, 12.173], [10.058, 6.701, 12.266], [2.732, 3.089, 17.723]]}, "structure_after_r2SCAN": {"cell_angstrom": [10.5, 10.5, 29.0], "elements": "O O Si O O O O Si O O O Si O O O Si O Si Si O O O O O O O Si O Si Si O O O Si O O Si O Si O Si O O O O Si O O Si O Si O O O O Si O O Si O O Si Si O O Si Si O Si Si O O O O Hf O O O O O O O O O Hf Hf O Hf Hf O O Hf O Hf O O O Hf O Hf Hf O O O O O O Hf Hf O O O Hf Hf O O Hf O Hf O O Hf O O O Hf O O O O Hf Hf O Hf O O O Hf O O O O Hf Hf Ga Ga O O Ga W O O O Ga O O O O O O Ga O W O O O Ga", "tags": "10001001100001100100101100100110101011111001100111110011100001001111001122121112221222121112211211212121222122111212121122221221111222112111212111111111111111111111111", "positions_angstrom": [[6.349, 8.96, 9.897], [10.329, 9.98, 5.438], [3.38, 1.358, 6.141], [6.757, 5.049, 8.335], [0.912, 9.346, 9.785], [6.169, 8.656, 5.637], [4.841, 9.188, 7.82], [1.216, 6.481, 12.241], [4.494, 3.35, 12.744], [3.032, 5.545, 5.212], [8.821, 7.913, 5.514], [7.364, 7.682, 6.181], [7.902, 3.769, 6.366], [8.52, 7.401, 10.14], [3.416, 2.104, 10.6], [0.332, 0.782, 6.256], [10.494, 8.426, 7.546], [4.225, 2.034, 9.175], [10.331, 9.633, 8.635], [9.469, 2.91, 8.362], [9.018, 4.135, 10.593], [4.723, 3.605, 8.962], [5.915, 5.417, 10.796], [5.227, 0.768, 9.442], [10.488, 4.592, 6.658], [1.016, 7.548, 5.247], [10.198, 3.602, 9.626], [3.54, 8.05, 5.875], [9.413, 3.357, 6.801], [6.543, 5.602, 12.286], [8.346, 1.702, 11.884], [0.295, 0.471, 7.86], [0.558, 2.69, 10.651], [10.304, 8.426, 5.916], [1.75, 6.845, 13.709], [1.853, 0.997, 5.82], [2.134, 8.867, 10.727], [7.464, 6.901, 12.415], [3.505, 2.166, 12.228], [3.229, 4.665, 14.726], [0.907, 3.402, 12.079], [9.912, 2.078, 5.934], [6.963, 6.157, 5.877], [6.764, 3.061, 10.313], [0.737, 4.735, 9.109], [3.625, 4.202, 5.979], [1.872, 6.428, 7.378], [1.911, 9.625, 12.114], [7.748, 8.483, 9.218], [3.625, 9.186, 10.121], [6.036, 4.321, 9.591], [7.834, 9.662, 17.891], [3.558, 1.579, 7.748], [3.666, 2.724, 5.289], [6.823, 4.444, 17.481], [4.978, 9.66, 9.351], [4.006, 0.873, 13.024], [4.324, 0.111, 5.674], [2.386, 6.914, 5.894], [5.187, 4.408, 6.346], [7.48, 7.823, 7.78], [8.794, 7.572, 11.738], [4.714, 9.126, 6.218], [2.556, 3.998, 7.202], [1.966, 7.278, 11.037], [7.969, 3.156, 11.385], [4.621, 4.331, 14.025], [1.998, 2.457, 12.781], [6.7, 4.818, 6.723], [1.29, 4.928, 7.614], [7.516, 4.228, 12.622], [8.779, 9.748, 9.086], [6.124, 5.624, 23.467], [0.874, 8.378, 21.706], [1.898, 5.852, 15.504], [0.865, 5.65, 21.515], [9.566, 4.358, 20.002], [9.474, 1.552, 19.237], [6.236, 10.144, 12.832], [4.378, 8.38, 21.695], [4.376, 0.405, 21.51], [6.124, 0.374, 23.462], [7.675, 1.974, 17.593], [2.621, 5.625, 23.461], [9.626, 9.498, 22.004], [7.872, 1.661, 23.1], [9.69, 0.768, 16.381], [7.873, 6.91, 23.097], [0.821, 0.556, 19.424], [1.755, 4.839, 17.304], [1.416, 10.206, 17.573], [4.374, 1.663, 23.093], [4.372, 3.128, 21.704], [4.409, 0.277, 19.308], [6.178, 4.429, 19.912], [9.624, 8.063, 23.532], [4.964, 7.059, 19.054], [7.659, 0.66, 19.266], [6.122, 8.065, 23.519], [4.446, 5.249, 19.362], [4.373, 6.915, 23.088], [6.109, 9.678, 19.811], [6.121, 2.815, 23.528], [3.768, 1.505, 17.673], [0.87, 3.126, 21.704], [9.621, 5.621, 23.467], [7.88, 8.375, 21.706], [9.54, 8.189, 18.299], [9.619, 4.245, 21.997], [9.62, 2.813, 23.524], [7.879, 7.042, 18.586], [5.642, 1.227, 15.57], [7.933, 5.102, 19.091], [2.62, 4.246, 21.997], [9.835, 9.595, 19.75], [2.627, 8.064, 23.518], [2.933, 9.25, 16.556], [9.627, 0.372, 23.476], [9.67, 2.587, 17.43], [7.953, 0.147, 14.462], [2.621, 2.814, 23.524], [2.627, 9.497, 21.993], [7.879, 0.399, 21.519], [4.375, 5.65, 21.511], [0.38, 6.899, 18.828], [0.872, 1.661, 23.096], [2.628, 0.373, 23.461], [2.606, 4.598, 19.89], [1.874, 10.146, 14.979], [2.475, 7.44, 16.496], [5.717, 2.602, 17.241], [6.124, 4.246, 21.998], [7.87, 3.122, 21.704], [0.87, 6.912, 23.096], [1.182, 2.526, 16.187], [1.146, 2.492, 18.718], [7.871, 5.649, 21.515], [0.767, 5.028, 19.11], [5.868, 1.694, 19.165], [2.598, 10.103, 19.886], [0.869, 0.403, 21.515], [5.659, 6.901, 16.476], [6.13, 9.498, 21.993], [6.128, 8.147, 17.897], [8.569, 9.839, 16.023], [0.935, 0.762, 16.001], [5.614, 3.862, 15.24], [6.651, 9.091, 15.78], [6.43, 5.406, 15.972], [9.097, 4.434, 14.346], [4.547, 9.465, 17.702], [1.478, 4.898, 11.921], [7.849, 5.655, 14.811], [2.915, 10.018, 13.488], [-0.012, 5.239, 15.045], [10.064, 3.52, 12.997], [4.225, 9.327, 14.738], [5.372, 5.655, 13.398], [9.488, 4.539, 17.704], [8.785, 3.132, 15.427], [8.07, 0.071, 12.603], [4.233, 3.968, 17.763], [5.9, 10.237, 14.617], [9.658, 8.417, 16.377], [8.976, 9.112, 12.118], [10.079, 6.687, 12.19], [2.53, 3.03, 17.488]]}, "run_times": ["melt and quench of 2 cells with the learned potential PET-MAD, 64 runs (167 atoms): 2,090 to 6,713 s each on 4 vCPUs (AMD EPYC, Intel Xeon).", "r²SCAN relaxation, 127 runs (167 atoms): 114 to 1,337 s each on 16 vCPUs (AMD EPYC, Intel Xeon).", "HSE06 single point, 4 runs (167 atoms): 432 to 1,443 s each on 16 vCPUs (AMD EPYC, Intel Xeon)."]}